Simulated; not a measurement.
{"subject": "Segregation of Cl in place of Ni to the Σ3 (112)[1-10] symmetric tilt boundary of NiAl (CsCl type)", "series": ["Guests in place of Ni at the Σ3 (112)[1-10] symmetric tilt boundary of NiAl (CsCl type), in which the guest changes", "Cl in place of Ni at the grain boundaries of NiAl (CsCl type), in which the boundary changes"], "method": "Plane-wave PAW r²SCAN, at a cutoff of 480 eV, with no spin–orbit coupling, zero-point energy or entropy. The periodic cell has 176 sites and one guest for every 0.80 nm² of the boundary, 9.5 Å from its images. Its size is fixed, and its second boundary, whose atoms are held, is 13.0 Å away. The learned potential PET-MAD proposed forms at the boundary from 33 starts. r²SCAN relaxed 6 of those forms, mostly the likeliest to be lowest. The perfect crystal, in a cell of 128 sites, was searched likewise. Throughout, the perfect crystal included, the guest replaces one Ni atom. It may prefer another sort of site, which isn't compared here. A guest beside a vacancy wasn't tried, and a large one may lie lower there. Relaxations ran to 0.015 eV/Å, looser than the program's default, on 5 k-points with a Gaussian smearing of 0.25 eV. Each energy is a single point on 29 k-points, at a smearing of 0.15 eV, with a search for lower electronic states, extrapolated to no smearing. In those the program solves a few k-points and interpolates to the rest, which isn't its default, and the search's trials take a coarser mesh. The other cells' meshes are about as dense. The other methods are such single points on r²SCAN's lowest structures, scaled to their own volume of NiAl: PBEsol (390 eV, lengths × 0.9993) and RPBE (390 eV, lengths × 1.0186). Neighbours are an element's atoms up to 1.25 times as far as its nearest. A Bader charge is left out where the program warned that the basins are ill-defined. A segregation energy is a form's energy less that of the guest's lowest form in the perfect crystal, so a negative one means that the boundary binds it. Whether the guest would dissolve or precipitate isn't tested.", "known_errors": "In our tests on 6 cases in conducting compounds, twice the area moved the lowest segregation energy by 0.03 eV on average (3% of the mean size, and at most 0.05 eV), and the change in the work of separation by 0.02 eV on average (2% of the mean size, and at most 0.03 eV). Harder searches on other potentials found a form over 0.05 eV lower, in the bulk or at the boundary, in 1 of 20 random cases, and on the faces in 1 of 20. The wider cells were of NiAl, RuAl and TiN, the searches were in those, ZrN and TaN, and neither had a silicide or an antisite.", "lab_check": "Too few measurements could be compared to pass or fail our segregation energies in conducting compounds. Against the only one, a loosely measured free energy in NiAl, r²SCAN bound the guest too strongly, by 438% of the measured size.", "clean_boundary": {"method": "r²SCAN", "crystal": "CsCl type", "sigma": 3, "disorientation_deg": 60.0, "energy_J_m2": 0.427, "excess_volume_A": 0.12, "work_of_separation_J_m2": 3.9, "roomiest_hole_radius_A": 1.81, "roomiest_hole_radius_in_the_bulk_A": 1.6, "repeat_in_coincidence_cells": 1, "found_by": "A search of 1,011 trials on interatomic potentials, ranked by the learned PET-MAD, varied the grains' slide, the boundary's number of atoms and its repeat, at the crystal's composition. r²SCAN relaxed the lowest candidates, and this is the lowest of those that ended soundly, or the simplest that ties with it."}, "in_the_perfect_crystal": [{"form": "in place of Ni", "r²SCAN": {"site_without_the_guest": {"neighbours": "8 Al at a mean 2.48 Å and 6 Ni at a mean 2.86 Å", "Voronoi_volume_A3": 11.7}, "guest_to_neighbours_A": {"Al": [2.58, 2.58, 2.59, 2.59, 2.59, 2.59, 2.6, 2.6], "Ni": [2.97, 2.97, 2.98, 2.98, 2.99, 2.99]}, "guest_Voronoi_volume_A3": 13.3, "largest_move_of_the_host_A": 0.12, "guest_Bader_charge_e": -1.19}}], "at_the_boundary": [{"form": "in place of Ni, 1.3 Å from the plane", "such_places_per_nm2": 9.96, "r²SCAN": {"site_without_the_guest": {"neighbours": "7 Al at a mean 2.49 Å and 6 Ni at a mean 2.80 Å", "Voronoi_volume_A3": 12.0}, "guest_off_that_site_A": 0.56, "guest_to_neighbours_A": {"Ni": [2.2], "Al": [2.44, 2.46, 2.47, 2.77, 2.84, 2.85, 2.95]}, "guest_Voronoi_volume_A3": 13.7, "largest_move_of_the_host_A": 0.2, "segregation_energy_eV": -0.62}}, {"form": "in place of Ni, on the plane (the roomiest site)", "such_places_per_nm2": 4.98, "r²SCAN": {"site_without_the_guest": {"neighbours": "8 Al at a mean 2.52 Å and 6 Ni at a mean 2.88 Å", "Voronoi_volume_A3": 12.3}, "guest_off_that_site_A": 0.83, "guest_to_neighbours_A": {"Ni": [2.29, 2.29], "Al": [2.37, 2.37, 2.47, 2.7, 2.7, 2.93]}, "guest_Voronoi_volume_A3": 13.5, "largest_move_of_the_host_A": 0.22, "guest_Bader_charge_e": -1.17, "segregation_energy_eV": -0.09}}, {"form": "in place of Ni, 2.4 Å from the plane", "such_places_per_nm2": 9.96, "r²SCAN": {"site_without_the_guest": {"neighbours": "8 Al at a mean 2.48 Å and 6 Ni at a mean 2.88 Å", "Voronoi_volume_A3": 11.8}, "guest_off_that_site_A": 0.55, "guest_to_neighbours_A": {"Al": [2.34, 2.36, 2.42, 2.56, 2.7, 2.83, 2.86], "Ni": [2.43, 2.87, 3.01]}, "guest_Voronoi_volume_A3": 13.2, "largest_move_of_the_host_A": 0.26, "guest_Bader_charge_e": -1.23, "segregation_energy_eV": 0.16}}, {"form": "in place of Ni, 3.6 Å from the plane (the tightest site)", "such_places_per_nm2": 9.96, "r²SCAN": {"site_without_the_guest": {"neighbours": "8 Al at a mean 2.47 Å and 6 Ni at a mean 2.86 Å", "Voronoi_volume_A3": 11.6}, "guest_off_that_site_A": 0.5, "guest_to_neighbours_A": {"Al": [2.37, 2.4, 2.41, 2.42, 2.82, 2.84, 2.84, 2.85], "Ni": [2.38]}, "guest_Voronoi_volume_A3": 13.0, "largest_move_of_the_host_A": 0.22, "segregation_energy_eV": 0.35}}], "lowest_form": {"segregation_energy_eV": {"r²SCAN": -0.62, "PBEsol": -0.54, "RPBE": -0.53}, "agreement": "The methods agree on the sign. In r²SCAN, PBEsol and RPBE the boundary binds the guest. They span 0.09 eV, or 15% of the largest."}, "cohesion": {"method": "The cell is parted at a weak cut, though not the weakest, by 13 Å of vacuum, with a dipole correction, and relaxed. The change in the work of separation is the guest's energy on the faces less that in its lowest form at the boundary (Rice and Wang's measure), so a positive one strengthens it and a negative one embrittles it. This is ideal brittle parting, with no plasticity, and it matters only as far as the guest gathers there. r²SCAN relaxed 3 of the potential's forms on the faces.", "lab_check": "Too few measurements could be compared to pass or fail our changes to cohesion in conducting compounds. r²SCAN had the right sign for 0 of 2 guests that mechanical tests find to strengthen NiAl's boundaries, or for 2 of 2 with the guest left where the cut finds it. No other compound was checked.", "with_the_guest_in_its_lowest_form_on_or_just_under_either_face": {"form": "1.9 Å beyond the outermost plane of a face that ends in Al and Ni, with one Ni site left empty 4.0 Å away", "r²SCAN": {"site_without_the_guest": {"neighbours": "5 Al at a mean 2.41 Å and 3 Ni at a mean 2.73 Å"}, "guest_off_that_site_A": 3.98, "guest_to_neighbours_A": {"Al": [2.21], "Ni": [2.39]}, "largest_move_of_the_host_A": 0.19, "guest_Bader_charge_e": -0.79, "change_in_work_function_eV": 0.12, "segregation_energy_eV": -6.04}, "change_in_work_of_separation_eV_per_guest": {"r²SCAN": -5.42, "PBEsol": -4.78, "RPBE": -4.8}, "at_this_coverage": {"r²SCAN": {"J_m2": -1.08, "percent_of_the_clean_work": -27.7}}, "agreement": "The methods agree on the sign. In r²SCAN, PBEsol and RPBE it lowers the work of this parting, which may not be the easiest. They span 0.64 eV, or 12% of the largest."}, "with_the_guest_left_where_that_cut_finds_it": "the same form"}, "structure": {"about": "The lowest form at the boundary, relaxed in r²SCAN, in Å, from the guest outwards. The boundary is normal to z.", "cell": [[8.1, 4.96, 0.0], [-8.1, 4.96, 0.0], [0.0, 0.0, 25.951]], "atoms": "Cl 0.00 0.00 0.00; Ni 0.01 0.22 2.19; Al -2.20 -0.67 0.81; Al 2.22 -0.67 0.81; Al 0.01 -2.40 -0.58; Al 0.01 2.72 -0.56; Al -2.04 1.03 -1.69; Al 2.06 1.03 -1.68; Ni -2.12 1.89 0.78; Al 0.01 -0.64 -2.88; Ni 2.14 1.89 0.78; Ni -2.07 -1.51 -1.69; Ni 2.09 -1.51 -1.68; Al 0.01 -2.31 2.10; Al 0.01 2.70 2.06; Ni 0.01 1.86 -2.88; Ni -1.99 -3.08 0.74; Ni 2.01 -3.08 0.74; Al -2.03 1.06 3.17; Al 2.06 1.06 3.17; Ni -2.00 -1.41 3.14; Ni 2.02 -1.41 3.13; Ni -4.01 0.21 -0.53; Ni 4.03 0.21 -0.53; Ni 0.01 -3.10 -2.84; Ni -2.01 3.47 -1.60; Ni 2.03 3.47 -1.60; Al 0.01 -0.63 4.39; Ni -2.01 0.19 -3.97; Ni 2.04 0.19 -3.97; Ni -4.08 0.31 2.03; Ni 4.10 0.31 2.03; Al -4.03 -2.31 -0.56; Al 4.05 -2.31 -0.56; Ni 0.01 1.85 4.35; Ni 0.01 -4.76 -0.52; Al -4.06 -0.64 -2.84; Al 4.08 -0.64 -2.84; Al -2.01 -2.30 -4.02; Al 2.03 -2.29 -4.02; Al -4.04 -2.23 2.09; Al 4.06 -2.23 2.09; Ni 0.01 -4.73 2.02; Ni -2.02 3.56 3.12; Ni 2.04 3.56 3.12; Al 0.01 4.34 -2.83; Al -2.02 2.68 -4.00; Al 2.04 2.68 -4.00; Al 0.01 1.01 -5.19; Ni -4.06 1.83 -2.86; Ni 4.08 1.83 -2.86; Ni 0.01 -3.13 4.38; Ni 0.01 -1.49 -5.19; Ni -2.02 0.22 5.52; Ni 2.04 0.22 5.52; Al -4.04 -0.59 4.33; Al 4.06 -0.59 4.33; Al 0.01 4.34 4.33; Al -6.07 -0.61 0.76; Al 6.09 -0.61 0.76; Ni 0.01 3.48 -5.15; Ni -4.06 1.87 4.35; Ni 4.08 1.88 4.35; Al -2.01 -2.26 5.51; Al 2.03 -2.26 5.50; Al -6.06 0.99 -1.65; Al 6.08 0.99 -1.65; Al -2.02 2.70 5.49; Al 2.04 2.70 5.49; Al 0.01 -3.95 -5.18; Al -4.04 1.01 -5.18; Al 4.06 1.01 -5.18; Al -2.02 -0.62 -6.33; Al 2.04 -0.62 -6.33; Ni -4.04 -1.48 -5.16; Ni 4.06 -1.48 -5.16; Al 0.01 1.03 6.68; Ni 0.01 -1.46 6.68; Ni -2.01 1.86 -6.36; Ni 2.03 1.86 -6.35; Al -6.08 1.06 3.16; Al 6.10 1.06 3.16; Ni -6.07 0.19 -4.01; Ni 6.09 0.19 -4.01; Ni -2.01 -3.10 -6.37; Ni 2.04 -3.10 -6.37; Ni 0.01 0.19 -7.51; Ni 0.01 3.51 6.66; Al 0.01 -3.93 6.69; Al 0.01 -2.29 -7.52; Al -4.04 1.04 6.68; Al 4.07 1.04 6.68; Ni -4.04 -1.45 6.65; Ni 4.06 -1.45 6.65; Al 0.01 2.67 -7.51; Al -2.02 -0.61 7.83; Al 2.04 -0.61 7.83; Ni -6.07 0.21 5.50; Ni 6.09 0.21 5.50; Ni -2.01 1.88 7.85; Ni 2.04 1.88 7.85; Ni -4.04 0.20 -7.50; Ni 4.06 0.20 -7.50; Ni -2.01 -3.08 7.86; Ni 2.03 -3.08 7.86; Al -6.06 -0.63 -6.33; Al 6.08 -0.63 -6.33; Al -4.04 -2.28 -7.51; Al 4.06 -2.28 -7.51; Ni 0.01 -4.77 -7.49; Al -2.01 1.02 -8.67; Al 2.04 1.02 -8.67; Ni -2.02 -1.44 -8.65; Ni 2.04 -1.45 -8.65; Ni 0.01 0.21 9.01; Al 0.01 -2.28 9.02; Al 0.01 2.68 9.01; Ni -2.01 3.51 -8.65; Ni 2.04 3.52 -8.65; Ni -4.04 0.21 9.00; Al 0.01 -0.63 -9.85; Ni 4.06 0.21 9.00; Al -6.06 -0.61 7.83; Al 6.09 -0.61 7.83; Ni 0.01 1.84 -9.88; Al -4.04 -2.27 9.01; Al 4.06 -2.27 9.01; Ni 0.01 -4.75 9.00; Ni 0.01 -3.12 -9.88; Al -2.02 1.02 10.17; Al 2.04 1.02 10.17; Ni -2.02 -1.44 10.15; Ni 2.04 -1.44 10.15; Al -6.07 1.01 -8.68; Al 6.09 1.02 -8.68; Al -4.04 -0.63 -9.85; Al 4.06 -0.63 -9.85; Al 0.01 4.33 -9.85; Ni -4.04 1.83 -9.88; Ni 4.06 1.83 -9.88; Ni -2.01 3.52 10.15; Ni 2.04 3.52 10.15; Ni -2.01 0.16 -10.97; Ni 2.04 0.16 -10.97; Al -2.01 -2.29 -10.92; Al 2.04 -2.29 -10.92; Al 0.01 -0.63 11.35; Al -2.01 2.67 -10.92; Al 2.04 2.67 -10.92; Ni 0.01 1.84 11.37; Ni 0.01 -3.12 11.38; Al -6.06 1.02 10.17; Al 6.09 1.02 10.17; Al -4.04 -0.63 11.35; Al 4.06 -0.63 11.35; Al 0.01 4.33 11.35; Ni -4.04 1.84 11.37; Ni 4.06 1.84 11.37; Al 0.01 1.03 -12.23; Ni 0.01 -1.45 -12.23; Ni -6.06 0.16 -10.97; Ni 6.09 0.16 -10.97; Ni -2.01 0.16 12.46; Ni 2.04 0.16 12.46; Ni 0.01 3.51 -12.23; Al -2.01 -2.29 12.42; Al 2.04 -2.29 12.42; Al 0.01 -3.94 -12.23; Al -2.01 2.67 12.42; Al 2.04 2.67 12.42; Al -4.04 1.02 -12.23; Al 4.06 1.02 -12.23; Ni -4.04 -1.45 -12.23; Ni 4.06 -1.45 -12.23; Ni -6.06 0.16 12.46; Ni 6.09 0.16 12.46"}, "run_times": ["relaxations with the learned potential PET-MAD, which propose the guest's sites, 3 runs (128 to 176 atoms): 102 to 185 s each on 16 vCPUs (AMD EPYC).", "r²SCAN relaxation, 14 runs (128 to 176 atoms): 86 to 701 s each on 8 vCPUs (AMD EPYC).", "r²SCAN single point, with a search for lower electronic states, in the DFT code, 7 runs (128 to 176 atoms): 30 to 98 s each on one H200.", "r²SCAN single point, with a search for lower electronic states, in the DFT code, 3 runs (128 to 176 atoms): 33 to 55 s each on one H100.", "PBEsol stresses of the perfect crystal, for its lattice, in the DFT code (2 atoms): 5 s on 16 vCPUs (AMD EPYC).", "PBEsol single point, with a search for lower electronic states, in the DFT code, 3 runs (128 to 176 atoms): 25 to 35 s each on one H100.", "PBEsol single point, with a search for lower electronic states, in the DFT code, 3 runs (128 to 176 atoms): 18 to 29 s each on one H200.", "RPBE stresses of the perfect crystal, for its lattice, in the DFT code (2 atoms): 7 s on 16 vCPUs (AMD EPYC).", "RPBE single point, with a search for lower electronic states, in the DFT code, 4 runs (128 to 176 atoms): 18 to 25 s each on one H200.", "RPBE single point, with a search for lower electronic states, in the DFT code, 2 runs (176 atoms): 23 to 30 s each on one H100.", "r²SCAN relaxation, 2 runs (176 atoms): 16 to 30 s each on one H100.", "r²SCAN relaxation, 2 runs (176 atoms): 13 to 15 s each on one H200."]}